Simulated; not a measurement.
{"formula": "InGaTe2", "space_group": "I4/mcm", "property": "band gap", "method": {"name": "HSE06, without phonons or spin–orbit coupling, but for the values that name the coupling", "program": "dft", "known_error": "In our tests HSE06 closed several narrow gaps, of up to 0.3 eV, and an optical one of 0.75 eV. A zero can also be false where the real crystal has a lower symmetry."}, "notes": ["The calculation keeps the crystal's symmetry, so it could miss a gap that needs orbitals or charges to order, or atoms to pair."], "caution": "The crystal's structure or ground state is in some doubt; see the notes after the results.", "values": {"band_gap_eV": 0.0, "band_gap_with_spin_orbit_eV": 0.0}, "structure": {"cell": {"a": 8.41, "c": 6.743}, "sites": [["In", "4a", 0, 0, 0.25], ["Ga", "4b", 0, 0.5, 0.25], ["Te", "8h", 0.1717, 0.6717, 0]], "relaxed_in": "r²SCAN+rVV10", "starting_structure": "a calculated one from the Materials Project"}, "ground_state": {"method": "r²SCAN+rVV10", "program": "dft", "energy_above_hull_meV_per_atom": 79, "band_gap_eV": 0.0, "band_gap_with_spin_orbit_eV": 0.0, "magnetic_order": "none"}, "notes_on_the_results": {"notes": ["The bands touch, cross or nearly do, so any gap is under 0.05 eV.", "The band edges aren't followed once the gap has closed, so how far the bands overlap or have crossed is unknown.", "When HSE06 is made self-consistent with spin–orbit coupling, any gap is still under 0.05 eV.", "The remaining notes are on the crystal's structure and ground state.", "The ground state's bands, in r²SCAN+rVV10, touch or overlap only slightly, and that functional can close a real gap."]}, "run_times": {"this_property": ["HSE06 single point with band energies, 4 runs (8 atoms, 4×4×4 k-mesh): from 72 s (bands at 5 k-points) to 2.5 min (bands at 16 k-points) on 16 vCPUs, summing to 7.8 min.", "HSE06+SOC single point with band energies (8 atoms, 4×4×4 k-mesh, bands at 4 k-points): 2.9 min on 32 vCPUs (AMD EPYC).", "Together these used 3.6 vCPU-hours."]}}